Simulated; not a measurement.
{"subject": "Segregation of F as an interstitial to the Σ5 (210)[001] symmetric tilt boundary of RuAl (CsCl type)", "series": ["Guests as interstitials at the Σ5 (210)[001] symmetric tilt boundary of RuAl (CsCl type), in which the guest changes", "F as an interstitial at the grain boundaries of RuAl (CsCl type), in which the boundary changes"], "method": "Plane-wave PAW r²SCAN, at a cutoff of 570 eV, with no spin–orbit coupling, zero-point energy or entropy. The periodic cell has 204 sites and one guest for every 1.19 nm² of the boundary, 8.9 Å from its images. Its size is fixed, and its second boundary, whose atoms are held, is 11.6 Å away. The learned potential PET-MAD proposed forms at the boundary from 66 starts. r²SCAN relaxed 9 of those forms, mostly the likeliest to be lowest. The perfect crystal, in a cell of 128 sites, was searched likewise. Throughout, the perfect crystal included, the guest is an added atom. It may prefer another sort of site, which isn't compared here. A guest beside a vacancy wasn't tried, and a large one may lie lower there. Relaxations ran to 0.015 eV/Å, looser than the program's default, on 3 k-points with a Gaussian smearing of 0.25 eV. Each energy is a single point on 20 k-points, at a smearing of 0.15 eV, with a search for lower electronic states, extrapolated to no smearing. In those the program solves a few k-points and interpolates to the rest, which isn't its default, and the search's trials take a coarser mesh. The other cells' meshes are about as dense. The other methods are such single points on r²SCAN's lowest structures, scaled to their own volume of RuAl: PBEsol (510 eV, lengths × 0.9975) and RPBE (510 eV, lengths × 1.0131). Neighbours are an element's atoms up to 1.25 times as far as its nearest. A Bader charge is left out where the program warned that the basins are ill-defined. A segregation energy is a form's energy less that of the guest's lowest form in the perfect crystal, so a negative one means that the boundary binds it. Whether the guest would dissolve or precipitate isn't tested.", "known_errors": "In our tests on 6 cases in conducting compounds, twice the area moved the lowest segregation energy by 0.03 eV on average (3% of the mean size, and at most 0.05 eV), and the change in the work of separation by 0.02 eV on average (2% of the mean size, and at most 0.03 eV). Harder searches on other potentials found a form over 0.05 eV lower, in the bulk or at the boundary, in 1 of 20 random cases, and on the faces in 1 of 20. The wider cells were of NiAl, RuAl and TiN, the searches were in those, ZrN and TaN, and neither had a silicide or an antisite. An added guest in a conducting compound has many forms. ", "lab_check": "Too few measurements could be compared to pass or fail our segregation energies in conducting compounds. Against the only one, a loosely measured free energy in NiAl, r²SCAN bound the guest too strongly, by 438% of the measured size.", "clean_boundary": {"method": "r²SCAN", "crystal": "CsCl type", "sigma": 5, "disorientation_deg": 36.87, "energy_J_m2": 1.198, "excess_volume_A": 0.22, "work_of_separation_J_m2": 3.83, "roomiest_hole_radius_A": 2.08, "roomiest_hole_radius_in_the_bulk_A": 1.67, "repeat_in_coincidence_cells": 2, "found_by": "A search of 1,671 trials on interatomic potentials, ranked by the learned PET-MAD, varied the grains' slide, the boundary's number of atoms and its repeat, at the crystal's composition. r²SCAN relaxed the lowest candidates, and this is the lowest of those that ended soundly, or the simplest that ties with it."}, "in_the_perfect_crystal": [{"form": "interstitial", "r²SCAN": {"nearest_site_of_the_clean_cell_A": 1.64, "guest_to_neighbours_A": {"Al": [1.89, 1.89], "Ru": [2.11, 2.12]}, "guest_Voronoi_volume_A3": 10.1, "largest_move_of_the_host_A": 0.47, "guest_Bader_charge_e": -0.96}}], "at_the_boundary": [{"form": "interstitial, on the plane", "such_places_per_nm2": 2.51, "r²SCAN": {"nearest_site_of_the_clean_cell_A": 1.87, "guest_to_neighbours_A": {"Al": [1.98, 1.99, 2.34, 2.35], "Ru": [2.47, 2.48, 2.6]}, "guest_Voronoi_volume_A3": 10.4, "largest_move_of_the_host_A": 0.41, "guest_Bader_charge_e": -1.03, "segregation_energy_eV": -1.75}}, {"form": "interstitial, 0.7 Å from the plane", "such_places_per_nm2": 2.51, "r²SCAN": {"nearest_site_of_the_clean_cell_A": 1.57, "guest_to_neighbours_A": {"Al": [1.87, 1.87], "Ru": [2.16, 2.31]}, "guest_Voronoi_volume_A3": 11.3, "largest_move_of_the_host_A": 0.64, "segregation_energy_eV": -1.74}}, {"form": "interstitial, 1.9 Å from the plane", "such_places_per_nm2": 2.51, "r²SCAN": {"nearest_site_of_the_clean_cell_A": 1.78, "guest_to_neighbours_A": {"Al": [1.96, 1.96], "Ru": [2.19, 2.29, 2.6]}, "guest_Voronoi_volume_A3": 10.4, "largest_move_of_the_host_A": 0.42, "guest_Bader_charge_e": -0.95, "segregation_energy_eV": -1.71}}, {"form": "interstitial, 1.9 Å from the plane", "such_places_per_nm2": 2.51, "r²SCAN": {"nearest_site_of_the_clean_cell_A": 1.48, "guest_to_neighbours_A": {"Al": [1.94, 1.94], "Ru": [2.23, 2.29, 2.55]}, "guest_Voronoi_volume_A3": 10.3, "largest_move_of_the_host_A": 0.76, "guest_Bader_charge_e": -0.95, "segregation_energy_eV": -1.46}}, {"form": "interstitial, 1.2 Å from the plane", "such_places_per_nm2": 2.51, "r²SCAN": {"nearest_site_of_the_clean_cell_A": 1.62, "guest_to_neighbours_A": {"Al": [1.89, 1.89], "Ru": [2.15, 2.23, 2.58]}, "guest_Voronoi_volume_A3": 10.3, "largest_move_of_the_host_A": 0.31, "guest_Bader_charge_e": -0.96, "segregation_energy_eV": -1.4}}, {"form": "interstitial, 1.3 Å from the plane", "such_places_per_nm2": 2.51, "r²SCAN": {"nearest_site_of_the_clean_cell_A": 1.5, "guest_to_neighbours_A": {"Al": [1.96, 1.97], "Ru": [2.15, 2.2]}, "guest_Voronoi_volume_A3": 10.7, "largest_move_of_the_host_A": 0.67, "guest_Bader_charge_e": -0.96, "segregation_energy_eV": -1.39}}], "lowest_form": {"segregation_energy_eV": {"r²SCAN": -1.75, "PBEsol": -2.01, "RPBE": -1.83}, "agreement": "The methods agree on the sign. In r²SCAN, PBEsol and RPBE the boundary binds the guest. They span 0.26 eV, or 13% of the largest."}, "cohesion": {"method": "The cell is parted at the weakest cut that was found for the clean boundary (others may be as weak) by 13 Å of vacuum, with a dipole correction, and relaxed. The change in the work of separation is the guest's energy on the faces less that in its lowest form at the boundary (Rice and Wang's measure), so a positive one strengthens it and a negative one embrittles it. This is ideal brittle parting, with no plasticity, and it matters only as far as the guest gathers there. r²SCAN relaxed 4 of the potential's forms on the faces.", "lab_check": "Too few measurements could be compared to pass or fail our changes to cohesion in conducting compounds. r²SCAN had the right sign for 0 of 2 guests that mechanical tests find to strengthen NiAl's boundaries, or for 2 of 2 with the guest left where the cut finds it. No other compound was checked.", "doubts": ["Some of these results are doubtful; see the notes after them."], "with_the_guest_in_its_lowest_form_on_or_just_under_either_face": {"form": "added, 1.8 Å beyond the outermost plane of a face that ends in Al", "r²SCAN": {"guest_to_neighbours_A": {"Al": [1.67]}, "largest_move_of_the_host_A": 0.24, "guest_Bader_charge_e": -0.92, "change_in_work_function_eV": 0.48, "segregation_energy_eV": -5.35}, "change_in_work_of_separation_eV_per_guest": {"r²SCAN": -3.61, "PBEsol": -3.38, "RPBE": -3.65}, "at_this_coverage": {"r²SCAN": {"J_m2": -0.48, "percent_of_the_clean_work": -12.6}}, "agreement": "The methods agree on the sign. In r²SCAN, PBEsol and RPBE it lowers the work of separation of the boundary. They span 0.27 eV, or 7% of the largest."}, "with_the_guest_left_where_that_cut_finds_it": {"form": "added, 1.3 Å beyond the outermost plane of a face that ends in Al", "r²SCAN": {"guest_to_neighbours_A": {"Al": [1.91, 1.91]}, "largest_move_of_the_host_A": 0.15, "guest_Bader_charge_e": -0.96, "change_in_work_function_eV": 0.07, "segregation_energy_eV": -5.15}, "change_in_work_of_separation_eV_per_guest": {"r²SCAN": -3.41, "PBEsol": -3.26, "RPBE": -3.39}, "at_this_coverage": {"r²SCAN": {"J_m2": -0.46, "percent_of_the_clean_work": -11.9}}, "agreement": "The methods agree on the sign. In r²SCAN, PBEsol and RPBE it lowers the work of this parting, which isn't the easiest. They span 0.15 eV, or 4% of the largest."}, "notes_on_the_results": {"doubts": ["In r²SCAN, on the faces, the cell without the guest is magnetic, which may be an artefact."]}}, "structure": {"about": "The lowest form at the boundary, relaxed in r²SCAN, in Å, from the guest outwards. The boundary is normal to z.", "cell": [[8.949, 0.0, 0.0], [0.0, 13.341, 0.0], [0.0, 0.0, 23.119]], "atoms": "F 0.00 0.00 0.00; Al -1.58 0.38 -1.13; Al 1.59 0.38 -1.13; Al -1.55 0.75 1.59; Al 1.56 0.74 1.59; Ru 0.00 -1.76 -1.74; Ru 0.00 -1.39 2.06; Ru 0.00 2.57 0.40; Al -1.46 -2.26 0.22; Al 1.46 -2.26 0.22; Ru 0.00 0.96 -2.99; Ru 0.00 1.35 3.38; Ru -2.96 2.30 0.08; Ru 2.97 2.30 0.08; Ru -2.97 -1.68 -1.60; Ru 2.97 -1.68 -1.60; Ru -2.96 -1.34 1.93; Ru 2.97 -1.34 1.93; Al -1.46 2.91 -2.17; Al 1.47 2.91 -2.17; Al -1.53 -1.04 -3.66; Al 1.53 -1.04 -3.66; Ru 0.00 -4.23 0.44; Ru -2.99 1.01 -2.97; Ru 3.00 1.01 -2.97; Al -1.51 -0.67 4.02; Al 1.51 -0.67 4.02; Al -1.47 3.31 2.61; Al 1.48 3.31 2.61; Al -1.50 -3.41 2.63; Al 1.51 -3.41 2.63; Al -1.51 -3.83 -2.00; Al 1.52 -3.83 -2.00; Al -4.47 0.37 -1.08; Al -1.52 4.47 0.15; Al 1.52 4.47 0.15; Ru -3.00 1.37 3.40; Ru 3.01 1.37 3.41; Al -4.47 0.72 1.53; Al -4.47 -2.20 0.22; Ru -2.98 -4.20 0.44; Ru 2.99 -4.20 0.44; Ru 0.00 -3.13 -4.12; Ru 0.00 5.02 -1.72; Ru 0.00 -2.67 4.61; Al -1.50 1.64 -4.99; Al 1.50 1.64 -4.99; Ru 0.00 3.60 -4.22; Ru 0.00 -0.40 -5.60; Ru 0.00 5.31 1.91; Al -4.47 2.92 -2.19; Al -4.47 -1.04 -3.62; Ru -2.99 -3.13 -4.13; Ru 3.00 -3.13 -4.13; Ru 0.00 0.02 5.99; Al -1.48 2.05 5.44; Al 1.49 2.05 5.44; Al -4.47 -0.68 3.99; Ru -2.98 5.01 -1.72; Ru 2.99 5.01 -1.72; Ru -2.98 -2.67 4.61; Ru 2.99 -2.67 4.61; Ru 0.00 3.99 4.63; Al -4.47 3.31 2.65; Al -4.47 -3.39 2.62; Al -4.47 -3.81 -1.99; Al -4.47 4.39 0.15; Ru -2.97 3.61 -4.22; Ru 2.98 3.61 -4.22; Ru 0.00 -5.34 3.37; Ru -2.99 -0.39 -5.60; Ru 3.00 -0.39 -5.60; Al -1.50 -5.99 1.54; Al 1.51 -5.99 1.54; Ru -2.99 5.29 1.92; Ru 3.00 5.29 1.92; Ru 0.00 -5.73 -2.88; Ru -1.49 -6.34 -0.88; Ru 1.49 -6.34 -0.88; Ru -2.99 0.03 5.99; Ru 2.99 0.03 5.99; Al -1.49 -2.42 -6.15; Al 1.50 -2.42 -6.15; Ru -2.97 3.99 4.63; Ru 2.98 3.99 4.63; Al -4.47 1.65 -4.99; Al -1.48 5.64 -3.70; Al 1.49 5.64 -3.70; Ru -2.98 -5.35 3.38; Ru 2.99 -5.35 3.38; Al -1.49 -2.00 6.61; Al 1.49 -2.00 6.61; Ru -2.99 -5.74 -2.87; Ru 2.99 -5.74 -2.87; Al -1.49 -5.03 -4.97; Al 1.50 -5.03 -4.97; Al -1.49 -4.64 5.36; Al 1.50 -4.64 5.36; Al -1.48 5.96 3.97; Al 1.49 5.96 3.97; Ru 0.00 2.31 -6.96; Al -4.47 2.06 5.46; Al -4.47 -5.98 1.53; Al -1.49 4.28 -6.21; Al 1.49 4.27 -6.21; Al -1.49 0.31 -7.57; Al 1.50 0.31 -7.57; Ru -4.47 -6.36 -0.88; Ru -2.98 2.31 -6.97; Ru 2.99 2.31 -6.97; Ru 0.00 2.76 7.46; Al -4.47 -2.42 -6.15; Al -4.47 5.63 -3.71; Al -1.49 0.68 7.94; Al 1.50 0.68 7.94; Ru 0.00 -4.35 -6.94; Al -1.49 4.66 6.61; Al -4.47 -2.00 6.61; Al 1.50 4.66 6.61; Ru 0.00 -3.98 7.34; Al -4.47 -5.03 -4.97; Ru 0.00 -1.72 -8.20; Al -4.47 -4.64 5.36; Al -4.47 5.96 3.99; Ru 0.00 6.32 -5.61; Ru -2.98 2.76 7.46; Ru 2.99 2.76 7.46; Ru -2.98 -4.35 -6.95; Ru 2.99 -4.35 -6.95; Ru 0.00 -1.35 8.63; Al -4.47 4.28 -6.21; Al -4.47 0.32 -7.58; Ru -2.98 -3.98 7.34; Ru 2.99 -3.98 7.34; Ru -2.98 -1.72 -8.20; Ru 2.99 -1.72 -8.20; Ru 0.00 6.65 5.96; Ru -2.98 6.32 -5.62; Ru 2.98 6.32 -5.62; Al -4.47 0.68 7.95; Ru -2.98 -1.35 8.63; Ru 2.99 -1.35 8.63; Al -4.47 4.66 6.60; Ru -2.98 6.65 5.96; Ru 2.99 6.65 5.96; Al -1.49 3.04 -8.95; Al 1.49 3.04 -8.95; Ru 0.00 4.99 -8.20; Ru 0.00 0.99 -9.61; Al -1.49 -3.66 -8.93; Al 1.49 -3.66 -8.93; Al -1.49 -6.32 -7.61; Al 1.50 -6.32 -7.61; Al -1.49 -6.00 7.87; Al 1.50 -6.00 7.87; Al -1.49 -3.26 9.37; Al 1.50 -3.26 9.37; Ru 0.00 1.32 9.95; Ru -2.98 4.98 -8.20; Ru 2.99 4.98 -8.20; Ru -2.98 0.99 -9.61; Ru 2.99 0.99 -9.61; Al -1.49 -1.06 -10.03; Al 1.50 -1.06 -10.03; Ru 0.00 5.37 8.70; Al -1.49 3.45 9.59; Al 1.50 3.45 9.59; Al -4.47 3.04 -8.96; Ru -2.98 1.32 9.95; Ru 2.99 1.32 9.95; Al -1.49 -0.73 10.49; Al 1.50 -0.73 10.49; Al -4.47 -3.66 -8.93; Ru -2.98 5.37 8.71; Ru 2.99 5.37 8.71; Al -4.47 -6.32 -7.61; Al -4.47 -6.00 7.87; Al -4.47 -3.26 9.36; Al -4.47 -1.06 -10.03; Al -4.47 3.45 9.59; Ru 0.00 -5.64 -9.68; Ru 0.00 -5.36 9.85; Al -4.47 -0.73 10.49; Al -1.49 1.84 -11.34; Al 1.50 1.84 -11.34; Ru -2.98 -5.64 -9.68; Ru 2.99 -5.64 -9.68; Al -1.49 5.62 -10.03; Al 1.50 5.62 -10.03; Ru -2.98 -5.36 9.85; Ru 2.99 -5.36 9.85; Ru 0.00 -2.65 -11.47; Ru 0.00 3.83 -11.13; Ru -2.98 -2.65 -11.47; Ru -2.98 3.83 -11.13; Ru 2.99 -2.65 -11.47; Ru 2.99 3.83 -11.13; Al -4.47 1.84 -11.34; Al -4.47 5.62 -10.03; Ru -1.49 6.01 10.68; Ru 1.50 6.01 10.68; Al -1.49 -4.73 -11.42; Al 1.50 -4.73 -11.42; Ru -4.47 6.01 10.68; Al -4.47 -4.73 -11.42"}, "run_times": ["relaxations with the learned potential PET-MAD, which propose the guest's sites, 4 runs (128 to 204 atoms): 161 to 434 s each on 16 vCPUs (AMD EPYC, Intel Xeon).", "r²SCAN relaxation, 9 runs (128 to 129 atoms): 159 to 689 s each on 8 vCPUs (AMD EPYC).", "r²SCAN single point, with a search for lower electronic states, in the DFT code, 10 runs (128 to 205 atoms): 35 to 367 s each on one H100.", "r²SCAN single point, with a search for lower electronic states, in the DFT code (129 atoms): 74 s on one H200.", "PBEsol stresses of the perfect crystal, for its lattice, in the DFT code (2 atoms): 5 s on 16 vCPUs (AMD EPYC).", "PBEsol single point, with a search for lower electronic states, in the DFT code, 2 runs (128 to 129 atoms): 20 to 36 s each on one H200.", "RPBE stresses of the perfect crystal, for its lattice, in the DFT code (2 atoms): 5 s on 16 vCPUs (AMD EPYC).", "RPBE single point, with a search for lower electronic states, in the DFT code, 7 runs (128 to 205 atoms): 22 to 66 s each on one H100.", "r²SCAN relaxation, 10 runs (204 to 205 atoms): 226 to 1,131 s each on 16 vCPUs (AMD EPYC, AMD EPYC 9755, Intel Xeon).", "r²SCAN single point, with a search for lower electronic states, in the DFT code (204 atoms): 553 s on 32 vCPUs (Intel Xeon).", "r²SCAN relaxation, 9 runs (204 to 205 atoms): 13 to 74 s each on one H100.", "PBEsol single point, with a search for lower electronic states, in the DFT code, 5 runs (204 to 205 atoms): 31 to 49 s each on one H100."]}